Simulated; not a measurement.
{"formula": "C7H8O5", "space_group": "C2/c", "property": "refractive index and optical absorption", "method": {"name": "r²SCAN+rVV10 by independent particles, moved to HSE06's gap, without excitons, local fields, phonons or spin–orbit coupling", "program": "dft", "known_error": "In our tests on three crystals of molecules or rare-gas atoms the refractive index was 6 to 9% too high, partly because their relaxed cells are denser than the measured ones."}, "notes": ["Local fields, which are strong in a molecule or a molecular ion, would lower the index most along its bonds, and can halve the birefringence, though they hardly changed a carbonate's.", "The onsets rest on HSE06's gap, which is too narrow in such crystals, and leave out excitons, which lower a real edge and so take back much of that error, or reverse it. In our two tests, that gap lay 0.3 and 0.4 eV above the measured edge of absorption.", "Coordinates of k are in the reciprocal axes of the conventional cell.", "The remaining notes are on the crystal's structure and ground state.", "In a crystal of molecules, the gap in r²SCAN+rVV10 was typically 35 to 45% narrower than by G₀W₀ in our tests."], "structure": {"cell": {"a": 6.228, "b": 15.521, "c": 7.539, "beta": 108.72}, "sites": [["C", "4e", 0, 0.0728, 0.25], ["C", "8f", 0.1003, 0.2066, 0.7096], ["C", "8f", 0.2065, 0.0253, 0.2373], ["C", "8f", 0.2378, 0.127, 0.7757], ["H", "8f", 0.0353, 0.2083, 0.5569], ["H", "8f", 0.2053, 0.2631, 0.7606], ["H", "8f", 0.1687, 0.4779, 0.6225], ["H", "8f", 0.2211, 0.4379, 0.8528], ["O", "4e", 0, 0.1509, 0.25], ["O", "8f", 0.105, 0.3799, 0.0806], ["O", "8f", 0.1503, 0.0593, 0.6607]], "relaxed_in": "r²SCAN+rVV10", "starting_structure": "a measured one from the Crystallography Open Database"}, "values": {"refractive_index_at_long_wavelengths": 1.62, "electronic_permittivity": 2.62, "refractive_index_at_589_nm": 1.63, "refractive_index_at_589_nm_by_polarisation": {"at 31° from c": 1.54, "at 50° from a": 1.67, "along b": 1.69}, "birefringence_at_long_wavelengths": 0.149, "birefringence_at_589_nm": 0.157, "abbe_number": 55, "onset_of_direct_absorption_at_1_per_μm_eV": 5.41, "onset_above_band_gap_eV": 0.02, "onset_of_direct_absorption_at_10_per_μm_eV": 6.22, "direct_absorption_at_589_nm_per_μm": 0, "efficiency_of_an_ideal_solar_cell_0.5_μm_thick_by_direct_absorption_percent": 0.0}, "ground_state": {"method": "r²SCAN+rVV10", "program": "dft", "energy_above_hull_meV_per_atom": 232, "magnetic_order": "none"}, "notes_on_the_results": {"notes": ["Every transition is moved up by 1.35 eV, which makes the least direct gap 5.38 eV, as in HSE06. That is also its band gap.", "The transition across r²SCAN+rVV10's least direct gap, at the zone-boundary point k = (0, 1, 0), is weak: its Kane energy 2|p|²/m is 0.12 eV, as a mean over polarisations. The first transition at that point whose mean Kane energy is 1 eV or more lies 2.14 eV higher.", "Some polarisation reaches 1 per μm at 5.38 eV, and at 5.74 eV all of them do, a spread of 0.35 eV. The first polarisation lies along b and the last at 8° from a, 90° apart.", "Up to 12 eV, the mean ε₂, smoothed by 0.1 eV, has 7 peaks, of which the lowest in energy and the most prominent are 0.21 at 5.7 eV, 1.1 at 6.4 eV, 2.3 at 8.3 eV and 2.0 at 9.8 eV.", "The remaining notes are on the crystal's structure and ground state.", "Its volume ends 7% smaller than in the measured structure from which it began. The calculation leaves out thermal and zero-point expansion."]}, "run_times": {"this_property": ["HSE06 single point with band energies (40 atoms, 20 k-points, bands at 3 k-points): 16 s on 16 vCPUs (AMD EPYC).", "r²SCAN+rVV10 single point with independent-particle optics (40 atoms, 48 k-points, 12-point k-mesh for the optics, 156 bands, k·p interpolation between the k-points): 27 s on 16 vCPUs (AMD EPYC).", "r²SCAN+rVV10 single point with independent-particle optics (40 atoms, 48 k-points, 1 k-point for the optics, 58 empty bands): 19 s on 16 vCPUs (AMD EPYC).", "Together these used 17 vCPU-minutes."]}}